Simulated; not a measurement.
{"formula": "Ba2GaSbS5", "space_group": "Cmc2_1", "property": "refractive index and optical absorption", "method": {"name": "r²SCAN+rVV10 by independent particles, moved to HSE06's gap, without excitons, local fields, phonons or spin–orbit coupling", "program": "dft", "known_error": "In our tests on 54 crystals with direct gaps over 1.2 eV, it missed the refractive index measured below the gap by 3% on average, while Abbe numbers were about a quarter too high, and absorption near the edge was often only half the measured."}, "notes": ["If p, d or f levels of Sb form a band edge, spin–orbit coupling mixes them, which can brighten a weak or forbidden transition, though not one that parity forbids, and can shrink the spread between polarisations.", "The onsets share the error of HSE06's gap. In our tests on 150 semiconductors to which it gave 1 to 4 eV, HSE06 missed the measured gap by 0.3 eV on average, and was up to about 1 eV too narrow in ionic ones.", "The remaining notes are on the crystal's structure and ground state.", "The gap in r²SCAN+rVV10 is typically 20 to 30% too narrow, by our tests."], "caution": "The crystal's structure or ground state is in some doubt; see the notes after the results.", "values": {"refractive_index_at_long_wavelengths": 2.54, "electronic_permittivity": 6.46, "refractive_index_at_589_nm": 2.76, "refractive_index_at_589_nm_by_polarisation": {"along a": 2.88, "along b": 2.66, "along c": 2.74}, "birefringence_at_long_wavelengths": 0.174, "birefringence_at_589_nm": 0.224, "abbe_number": null, "onset_of_direct_absorption_at_1_per_μm_eV": 2.45, "onset_above_band_gap_eV": 0.47, "onset_of_direct_absorption_at_10_per_μm_eV": 3.37, "direct_absorption_at_589_nm_per_μm": 0, "efficiency_of_an_ideal_solar_cell_0.5_μm_thick_by_direct_absorption_percent": 10.2}, "structure": {"cell": {"a": 4.038, "b": 17.849, "c": 13.013}, "sites": [["Ba", "4a", 0, 0.1152, 0], ["Ba", "4a", 0, 0.132, 0.3577], ["Ga", "4a", 0, 0.4506, 0.2678], ["Sb", "4a", 0, 0.2016, 0.6527], ["S", "4a", 0, 0.0187, 0.6805], ["S", "4a", 0, 0.2909, 0.0156], ["S", "4a", 0, 0.3239, 0.3072], ["S", "4a", 0, 0.3381, 0.6768], ["S", "4a", 0, 0.4925, 0.9215]], "relaxed_in": "r²SCAN+rVV10", "starting_structure": "a calculated one from the Alexandria database"}, "ground_state": {"method": "r²SCAN+rVV10", "program": "dft", "energy_above_hull_meV_per_atom": 49, "magnetic_order": "none"}, "notes_on_the_results": {"notes": ["Every transition is moved up by 0.54 eV, which makes the least direct gap 2.38 eV, as in HSE06. The band gap in HSE06 is 1.99 eV, and without phonons nothing is absorbed between the two.", "The transition across r²SCAN+rVV10's least direct gap, at Γ, is weak: its Kane energy 2|p|²/m is 0.52 eV, as a mean over polarisations (0.00 along a, 1.6 along b and 0.00 along c). The first transition at that point whose mean Kane energy is 1 eV or more lies 0.44 eV higher.", "Some polarisation reaches 1 per μm at 2.39 eV, and at 2.77 eV all of them do, a spread of 0.38 eV. By axis, it is first reached at 2.77 eV along a, 2.39 eV along b and 2.60 eV along c.", "Up to 9 eV, the mean ε₂, smoothed by 0.1 eV, has peaks of 7.7 at 4.0 eV, 9.9 at 5.2 eV and 7.9 at 7.3 eV.", "The mean index rises by 0.2405 from 656 to 486 nm, for an Abbe number of 7.3, which doesn't count, since the crystal absorbs at or near those wavelengths.", "Sunlight (AM1.5G) offers 14.9 mA/cm² above the band gap of 1.99 eV, of which a film 500 nm thick on a mirror, with no reflection at its front, absorbs 6.6 by direct transitions. With only the radiative loss of a perfect absorber with that gap, a film's efficiency would be 10.2%. With so indirect a gap a real film also absorbs with a phonon's help, as silicon does, and could be far more efficient.", "The remaining notes are on the crystal's structure and ground state.", "The crystal lies 49 meV per atom above another structure of this formula, one from the Materials Project in space group Pnma."]}, "run_times": {"this_property": ["HSE06 single point with band energies (18 atoms, 40 k-points, bands at 3 k-points): 36 s on 32 vCPUs (AMD EPYC).", "r²SCAN+rVV10 single point with independent-particle optics (18 atoms, 81 k-points, 183 bands, k·p interpolation between the k-points): 50 s on 16 vCPUs (AMD EPYC).", "r²SCAN+rVV10 single point with independent-particle optics (18 atoms, 81 k-points, 1 k-point for the optics, 52 empty bands): 33 s on 16 vCPUs (AMD EPYC).", "Together these used 41 vCPU-minutes."]}}